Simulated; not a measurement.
{"formula": "LiErGe", "space_group": "P-62m", "property": "surface energy and work function", "of": {"face": "(1 1 -2 1)", "terminations": ["half a plane of Li, with Ge at 0.09 Å beneath it as cut", "half a plane of Li, with 2 Ge at 1.25 Å beneath it as cut"]}, "method": {"name": "r²SCAN on a slab", "program": "our DFT code", "known_error": "In our r²SCAN tests, work functions were 0.2 eV too low on average and up to 0.7 (37 faces of 16 crystals), and five elements' mean surface energies within 21% of measurement; compounds' are untested."}, "notes": ["The surface stress is rough: in our test on one face of a metal, it went from 0.8 to 1.9 N/m with the mesh and the thickness.", "The cut leaves half of one plane on each side, and a face that ends in a whole plane can have very different values.", "The cut breaks 15.1 Li–Er (3.19 to 3.32 Å), 10.6 Er–Ge (2.96 Å), 9.1 Li–Ge (2.66 to 2.75 Å), 6.1 Er–Er (3.61 Å) and 1.5 Li–Li (2.82 Å) bonds per nm², for the two new faces together.", "The slab's two sides differ, so its energy and stress are their means, and any pair of numbers is in the order of the terminations.", "The slab is bare and stoichiometric. A learned potential (PET-OMat) chose its cut and starting positions, from which r²SCAN relaxed it, with its middle held. A reconstruction may have been missed, and no other thickness was tried.", "The remaining notes are on the crystal's structure and ground state.", "Er is calculated as trivalent, with its 4f electrons held in the core, so their moment and levels are left out. Its PAW file is pslibrary's, regenerated with an added f projector that was set by agreement with VASP."], "caution": "Some of these results are doubtful; see the notes after them.", "values": {"mean_surface_energy_J_per_m2": 1.21, "work_function_eV": [3.28, 3.42], "mean_tensile_surface_stress_averaged_over_directions_N_per_m": 0.1, "outer_atoms_move_out_from_slab_middle_A": [{"Li": 0.08}, {"Li": 0.16}]}, "structure": {"cell": {"a": 6.989, "c": 4.195}, "sites": [["Li", "3f", 0.2332, 0, 0], ["Er", "3g", 0.5763, 0, 0.5], ["Ge", "1b", 0, 0, 0.5], ["Ge", "2c", "1/3", "2/3", 0]], "relaxed_in": "r²SCAN", "starting_structure": "a calculated one from the Materials Project", "slab": {"atoms": 72, "thickness_A": 10.7, "surface_cell": {"a": 8.15, "b": 16.3, "gamma": 84.1}}}, "ground_state": {"method": "r²SCAN", "program": "our DFT code", "energy_above_hull_meV_per_atom": 0, "magnetic_order_without_4f_moments": "none"}, "notes_on_the_results": {"notes": ["Relaxing forms new Li–Ge bonds of 2.57 Å in place of severed ones.", "It moves Li atoms by up to 6.2 Å, so the values are of a face that has rearranged, and may no longer end as it was cut.", "The slab has a gap of 0.19 eV, at whose middle the Fermi level is taken.", "Another cut of this face gives 1.22 J/m², as the mean of its two sides.", "The remaining notes are on the crystal's structure and ground state.", "Learned potentials relaxed some other structures of this formula and put them higher, and DFT didn't calculate them, so one may still be lower.", "The ground state's bands, in r²SCAN, touch or overlap only slightly, and that functional can close a real gap."]}, "run_times": {"this_property": ["The learned potential PET-OMat, first guess at the structure, which DFT may not use (9 atoms): 8 s on 4 vCPUs (AMD EPYC).", "The learned potential PET-OMat, screening and relaxations of candidate slabs, 3 runs (at most 112 atoms): from 28 s (1 face) to 3.5 min (11 faces) on 16 vCPUs, summing to 4.7 min.", "Our DFT code, r²SCAN relaxation in a fixed cell, 6 runs (cell with vacuum): from 21 s (27 atoms, 54 k-points, 4 steps) to 9.7 min (72 atoms, 15 k-points, 20 steps) on 16 vCPUs, summing to 13 min.", "Our DFT code, r²SCAN single point, 7 runs: from 16 s (27 atoms, 64 k-points, cell with vacuum) to 12 min (72 atoms, 28 k-points, cell with vacuum) on 16 vCPUs, summing to 20 min.", "Our DFT code, r²SCAN single point, 3 runs (9 atoms): from 44 s (1,024 k-points) to 2.7 min (1,225 k-points) on 4 vCPUs (Intel Xeon), summing to 5.6 min.", "Our DFT code, r²SCAN single point with band energies, 2 runs (cell with vacuum): 40 s (36 atoms, 49 k-points, bands at 13 k-points) and 8.8 min (72 atoms, 28 k-points, bands at 17 k-points) on 16 vCPUs.", "Together these used 13 vCPU-hours.", "These runs were for 6 cuts of its faces together."]}}